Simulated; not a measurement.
{"material": "amorphous Ti₀.₆Nb₀.₄O₂.₂ on InGaAs₂", "family": "amorphous insulators on silicon, germanium and other cubic channels", "design": {"channel": "InGaAs2", "host": "Ti", "guest": "Nb", "share": 0.4, "nitrogen": 0}, "what": "one cell of amorphous Ti₀.₆Nb₀.₄O₂.₂", "formula": "Nb12Ti18O66", "method": "Quenched from the melt with the learned potential PET-MAD, which also gave the vibrations, and relaxed with its cell in r²SCAN (our DFT code). The gap with vibrations is from one snapshot, so its difference from the gap at rest is noisy. A gap is at Γ. It passes over one filled level for every 20 anions, and up to as many empty ones that are spread over fewer than ten atoms. The optical permittivity is from r²SCAN in VASP.", "check_against_measurements": {"summary": "This method failed its check, against internal photoemission from one group on 12 channels and photoemission from seven groups on silicon. Between channels, a change in the insulator's conduction edge over the channel's valence edge was 0.68 eV off (root mean square), where 0.5 was allowed and predicting no change gives 0.70. A change of insulator was 0.69 eV off for electrons, against 0.64, and 0.87 for holes, against 0.92. Without silica, both were about twice as far off as predicting no change. Against internal photoemission, the conduction edges of insulators other than silica lay 0.5 eV too low on silicon, on average, and 0.5 eV too high on germanium. Barriers for holes were 0.7 eV too high on average, and Al₂O₃'s and HfO₂'s on silicon 0.9 to 2.3 eV too high. Nine of the alloy channels weren't compared, SiGe among them. The channel's gap, which the barrier for electrons subtracts, is unchecked, as are the density, the permittivity and the bonds.", "properties": {}}, "caveats": ["By our own rule, a cell is partly crystallised if its cations' strongest Bragg peak is over half a perfect crystal's. Glassy ones have 0.15 to 0.4 of it, and some lie between.", "The hybrid's gaps of these glasses can miss those of real films by about 2 eV either way. Silica's is 9.9 eV against a measured 8.9 (Afanas'ev and Stesmans, 2000)."], "quench_ps": 14.1, "partly_crystallised": false, "density_g_cm3": 3.144, "optical_permittivity_zz": 3.808, "gap_ev": {"r2scan": 3.485, "hse06": 4.652, "dielectric_dependent_pbe0": 5.539, "dielectric_dependent_pbe0_with_vibrations": 5.14}, "cations": {"Nb": {"anions_around": 5.167, "median_bond_angstrom": 1.927}, "Ti": {"anions_around": 5.0, "median_bond_angstrom": 1.868}}, "largest_force_left_ev_angstrom": 0.048, "structure_from_learned_potential": {"lattice_angstrom": [[11.653, 0.0, 0.0], [0.0, 11.653, 0.0], [0.0, 0.0, 11.653]], "sites_fractional": [["Ti", 0.3318, 0.3699, 0.6038], ["Nb", 0.7442, 0.4869, 0.6387], ["O", 0.0828, 0.3624, 0.2212], ["Nb", 0.9756, 0.0339, 0.2154], ["O", 0.6801, 0.5356, 0.2367], ["O", 0.9457, 0.5709, 0.2934], ["O", 0.86, 0.9444, 0.1361], ["Ti", 0.2047, 0.0801, 0.3025], ["O", 0.0541, 0.1168, 0.3414], ["O", 0.4515, 0.1791, 0.0082], ["O", 0.7686, 0.4715, 0.7968], ["O", 0.9952, 0.0025, 0.7807], ["Nb", 0.9389, 0.8506, 0.7776], ["O", 0.6716, 0.8266, 0.0582], ["O", 0.6138, 0.685, 0.4101], ["O", 0.278, 0.9135, 0.6788], ["O", 0.6683, 0.5225, 0.993], ["O", 0.0803, 0.554, 0.0782], ["O", 0.9963, 0.3899, 0.4406], ["O", 0.8524, 0.3661, 0.245], ["Nb", 0.5399, 0.2316, 0.1491], ["O", 0.3125, 0.1115, 0.1769], ["Ti", 0.0676, 0.5798, 0.714], ["O", 0.9499, 0.1627, 0.1148], ["Ti", 0.2856, 0.8429, 0.9811], ["O", 0.4446, 0.2781, 0.5431], ["Ti", 0.7411, 0.6267, 0.3434], ["O", 0.9608, 0.5929, 0.867], ["O", 0.2226, 0.4842, 0.365], ["O", 0.8038, 0.7461, 0.2512], ["Nb", 0.3174, 0.7559, 0.7021], ["Ti", 0.3917, 0.7215, 0.23], ["Ti", 0.8209, 0.7989, 0.0987], ["Ti", 0.1967, 0.9265, 0.5434], ["O", 0.9683, 0.8949, 0.344], ["O", 0.9127, 0.1493, 0.5649], ["O", 0.1088, 0.4523, 0.7973], ["Ti", 0.9834, 0.7455, 0.2946], ["O", 0.2111, 0.2501, 0.9695], ["O", 0.5398, 0.2581, 0.3065], ["O", 0.4747, 0.6308, 0.1394], ["Ti", 0.9005, 0.8619, 0.5051], ["Ti", 0.5803, 0.5174, 0.1177], ["Ti", 0.1757, 0.3188, 0.8273], ["O", 0.6879, 0.251, 0.0978], ["O", 0.2474, 0.2277, 0.3463], ["O", 0.0996, 0.5772, 0.5455], ["Nb", 0.0237, 0.6774, 0.9939], ["O", 0.8558, 0.6342, 0.0508], ["O", 0.2211, 0.6295, 0.7291], ["O", 0.8266, 0.1309, 0.2933], ["O", 0.0729, 0.2241, 0.7569], ["O", 0.5463, 0.4623, 0.4396], ["Ti", 0.5712, 0.3032, 0.4633], ["Ti", 0.9534, 0.5332, 0.4767], ["O", 0.4968, 0.3856, 0.1161], ["O", 0.9087, 0.7134, 0.4528], ["O", 0.4364, 0.9256, 0.024], ["O", 0.9982, 0.7681, 0.1396], ["O", 0.375, 0.6608, 0.3813], ["O", 0.1958, 0.3347, 0.5455], ["Nb", 0.553, 0.9162, 0.1241], ["O", 0.3589, 0.7777, 0.8603], ["Ti", 0.8027, 0.1133, 0.4514], ["Ti", 0.8192, 0.5139, 0.944], ["O", 0.8985, 0.8143, 0.9294], ["O", 0.1435, 0.7706, 0.9448], ["O", 0.2446, 0.9949, 0.9492], ["O", 0.1729, 0.0887, 0.5857], ["O", 0.5832, 0.0626, 0.1701], ["O", 0.2514, 0.9707, 0.4028], ["O", 0.9179, 0.5255, 0.6355], ["O", 0.2905, 0.7783, 0.1282], ["O", 0.6822, 0.3544, 0.5895], ["O", 0.6194, 0.5852, 0.6255], ["Ti", 0.8267, 0.2369, 0.1734], ["Nb", 0.9731, 0.4595, 0.172], ["Nb", 0.5024, 0.6034, 0.5035], ["O", 0.1226, 0.999, 0.1751], ["O", 0.0326, 0.9262, 0.5678], ["O", 0.7871, 0.9608, 0.4681], ["O", 0.833, 0.8427, 0.6613], ["O", 0.4894, 0.8419, 0.2511], ["O", 0.4462, 0.7225, 0.618], ["O", 0.3609, 0.5181, 0.5616], ["Nb", 0.0362, 0.1053, 0.6574], ["Nb", 0.3016, 0.1271, 0.0214], ["O", 0.1331, 0.7043, 0.3384], ["Nb", 0.1503, 0.3486, 0.3853], ["O", 0.6693, 0.1744, 0.473], ["Ti", 0.2185, 0.6345, 0.4428], ["O", 0.7887, 0.5267, 0.4646], ["O", 0.0385, 0.7435, 0.725], ["O", 0.311, 0.3315, 0.7552], ["O", 0.8938, 0.4056, 0.0299], ["O", 0.2292, 0.7653, 0.5394]]}, "structure_after_r2scan": {"lattice_angstrom": [[11.81, 0.256, -0.18], [0.256, 11.958, 0.048], [-0.18, 0.048, 11.348]], "sites_fractional": [["Ti", 0.3412, 0.3794, 0.6101], ["Nb", 0.7553, 0.4823, 0.6276], ["O", 0.0904, 0.3597, 0.2162], ["Nb", 0.9701, 0.0203, 0.2182], ["O", 0.6912, 0.5324, 0.2255], ["O", 0.9399, 0.5719, 0.2924], ["O", 0.8496, 0.9449, 0.1356], ["Ti", 0.1926, 0.0705, 0.3102], ["O", 0.0452, 0.1002, 0.3471], ["O", 0.4434, 0.189, 0.0252], ["O", 0.7794, 0.4659, 0.7901], ["O", 0.9965, 0.0091, 0.7856], ["Nb", 0.9505, 0.857, 0.7741], ["O", 0.6625, 0.845, 0.0507], ["O", 0.6045, 0.6773, 0.3967], ["O", 0.2731, 0.9008, 0.6847], ["O", 0.6682, 0.5385, 0.9764], ["O", 0.0688, 0.5584, 0.0888], ["O", 0.0105, 0.3966, 0.4362], ["O", 0.8614, 0.3583, 0.2463], ["Nb", 0.5466, 0.247, 0.1399], ["O", 0.2829, 0.1032, 0.1727], ["Ti", 0.0748, 0.5801, 0.7207], ["O", 0.9434, 0.1533, 0.1186], ["Ti", 0.275, 0.8434, 0.9856], ["O", 0.4525, 0.2876, 0.5501], ["Ti", 0.7381, 0.6277, 0.3341], ["O", 0.9624, 0.5955, 0.8651], ["O", 0.233, 0.4812, 0.3624], ["O", 0.7967, 0.7468, 0.2476], ["Nb", 0.317, 0.7436, 0.707], ["Ti", 0.4135, 0.7359, 0.2374], ["Ti", 0.8115, 0.8061, 0.092], ["Ti", 0.1891, 0.9157, 0.5488], ["O", 0.9635, 0.8871, 0.3462], ["O", 0.9003, 0.1404, 0.5634], ["O", 0.1133, 0.4505, 0.8054], ["Ti", 0.9796, 0.7387, 0.2967], ["O", 0.2136, 0.2308, 0.9524], ["O", 0.5418, 0.2692, 0.3026], ["O", 0.4893, 0.6457, 0.1394], ["Ti", 0.8983, 0.8585, 0.5051], ["Ti", 0.5865, 0.5287, 0.104], ["Ti", 0.1805, 0.3149, 0.8165], ["O", 0.6948, 0.2525, 0.0901], ["O", 0.2348, 0.2151, 0.3555], ["O", 0.1053, 0.5763, 0.5488], ["Nb", 0.0194, 0.6795, 0.997], ["O", 0.8469, 0.6519, 0.0351], ["O", 0.2284, 0.6203, 0.7398], ["O", 0.819, 0.1264, 0.3005], ["O", 0.0728, 0.2319, 0.7382], ["O", 0.5417, 0.4633, 0.4389], ["Ti", 0.5736, 0.3024, 0.464], ["Ti", 0.9625, 0.5378, 0.4774], ["O", 0.5108, 0.3991, 0.1011], ["O", 0.9143, 0.7119, 0.4575], ["O", 0.4244, 0.9615, 0.0246], ["O", 0.9872, 0.7698, 0.14], ["O", 0.3752, 0.6671, 0.3815], ["O", 0.209, 0.3408, 0.5508], ["Nb", 0.5505, 0.9375, 0.1225], ["O", 0.3545, 0.7767, 0.8701], ["Ti", 0.7854, 0.1017, 0.4571], ["Ti", 0.8202, 0.5269, 0.9352], ["O", 0.9029, 0.8235, 0.9242], ["O", 0.1431, 0.765, 0.9593], ["O", 0.2263, 0.988, 0.9487], ["O", 0.1617, 0.0756, 0.585], ["O", 0.5898, 0.0741, 0.1705], ["O", 0.2461, 0.9579, 0.4069], ["O", 0.9262, 0.5237, 0.635], ["O", 0.3047, 0.792, 0.1398], ["O", 0.6993, 0.3536, 0.5716], ["O", 0.628, 0.5786, 0.6212], ["Ti", 0.8263, 0.2298, 0.1804], ["Nb", 0.971, 0.454, 0.1773], ["Nb", 0.5034, 0.6005, 0.5016], ["O", 0.1133, 0.9809, 0.182], ["O", 0.0269, 0.916, 0.5781], ["O", 0.7784, 0.9527, 0.4644], ["O", 0.8372, 0.8426, 0.6629], ["O", 0.4997, 0.8597, 0.2525], ["O", 0.4476, 0.7102, 0.6296], ["O", 0.3602, 0.5248, 0.5586], ["Nb", 0.0303, 0.1054, 0.6588], ["Nb", 0.3037, 0.1099, 0.0183], ["O", 0.1276, 0.6932, 0.3384], ["Nb", 0.1597, 0.3517, 0.385], ["O", 0.6517, 0.1634, 0.4825], ["Ti", 0.2252, 0.6271, 0.4427], ["O", 0.7955, 0.5345, 0.46], ["O", 0.0479, 0.741, 0.7334], ["O", 0.3196, 0.3377, 0.7625], ["O", 0.8952, 0.422, 0.028], ["O", 0.227, 0.7555, 0.5437]]}, "run_times": ["r²SCAN and HSE06 on the channel's crystal in our DFT code (8 atoms): 279 s on 16 vCPUs (AMD EPYC).", "melt, quench and vibrations of the glass with PET-MAD, 6 runs (96 atoms): 1,550 to 1,651 s each on 4 vCPUs (AMD EPYC).", "r²SCAN relaxation of the glass in our DFT code, 6 runs (96 atoms): 234 to 542 s each on 16 vCPUs (AMD EPYC).", "levels of the glass in our DFT code, once with HSE06 and twice with dielectric-dependent PBE0, 6 runs (96 atoms): 279 to 1,022 s each on 16 vCPUs (AMD EPYC, Intel Xeon).", "melt and quench of the insulator on the channel with PET-MAD, 10 runs (244 atoms): 596 to 1,836 s each on 16 vCPUs (AMD EPYC, Intel Xeon).", "r²SCAN relaxation of the stack in our DFT code, 10 runs (244 atoms): 278 to 617 s each on 16 vCPUs (AMD EPYC, Intel Xeon)."]}